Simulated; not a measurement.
{"formula": "C10H11Cl2N3Pd", "space_group": "P-1", "property": "Bader charges", "method": {"name": "r²SCAN+rVV10, with Bader's analysis of the density", "program": "our DFT code", "known_error": "In our tests on over 100 crystals, our DFT code's and VASP's mean charges of an element differed by 0.01 e in the median, and by about 0.3 e at most, in perchlorates, where our DFT code's match a calculation with all the electrons."}, "notes": ["Sites are numbered by element in the order of the structure's list, and are given only where an element's atoms differ by 0.05 e or more.", "A Bader charge is not an oxidation state: in a salt it's usually smaller, and in an alloy it also counts how the atoms share the space.", "Our own script averages the atoms' charges, and gives any maximum of the density on a bond between two like atoms of a non-metal or metalloid to those atoms.", "The remaining notes are on the crystal's structure and ground state.", "In a crystal of molecules, the gap in r²SCAN+rVV10 was typically 35 to 45% narrower than by G₀W₀ in our tests."], "caution": "The crystal's structure or ground state is in some doubt; see the notes after the results.", "structure": {"cell": {"a": 7.939, "b": 8.574, "c": 9.075, "alpha": 103.38, "beta": 98.49, "gamma": 97.65}, "sites": [["Pd", "2i", 0.2273, 0.0048, 0.4226], ["C", "2i", 0.0987, 0.324, 0.3747], ["C", "2i", 0.1286, 0.2548, 0.0938], ["C", "2i", 0.186, 0.1315, 0.0029], ["C", "2i", 0.193, 0.0802, 0.2352], ["C", "2i", 0.2519, 0.3644, 0.5035], ["C", "2i", 0.3021, 0.8823, 0.0405], ["C", "2i", 0.3099, 0.524, 0.5889], ["C", "2i", 0.4482, 0.5589, 0.7108], ["C", "2i", 0.4669, 0.2764, 0.6493], ["C", "2i", 0.4716, 0.5675, 0.2592], ["N", "2i", 0.1348, 0.221, 0.2356], ["N", "2i", 0.2259, 0.026, 0.0922], ["N", "2i", 0.3288, 0.2421, 0.5351], ["H", "2i", -0.012, 0.2594, 0.4084], ["H", "2i", 0.0663, 0.4357, 0.349], ["H", "2i", 0.0807, 0.3596, 0.0693], ["H", "2i", 0.1982, 0.1069, 0.8832], ["H", "2i", 0.2417, 0.7842, 0.0829], ["H", "2i", 0.2494, 0.6206, 0.5575], ["H", "2i", 0.2789, 0.8496, 0.9151], ["H", "2i", 0.36, 0.5473, 0.1686], ["H", "2i", 0.441, 0.9091, 0.0861], ["H", "2i", 0.4943, 0.6837, 0.7778], ["H", "2i", 0.4725, 0.8254, 0.334], ["Cl", "2i", 0.0818, 0.742, 0.2964], ["Cl", "2i", 0.2944, 0.9283, 0.6573]], "relaxed_in": "r²SCAN+rVV10", "starting_structure": "a measured one from the Crystallography Open Database"}, "values": {"mean_charges_e": {"Pd": 0.66, "C": 0.34, "N": -1.31, "H": 0.1, "Cl": -0.62}, "charges_of_unlike_sites_e": {"C1": 0.34, "C2": 0.38, "C3": 0.38, "C4": 0.98, "C5": 0.52, "C6": 0.3, "C7": 0.0, "C8": -0.03, "C9": 0.52, "C10": -0.01, "N1": -1.34, "N2": -1.33, "N3": -1.27, "H1": 0.13, "H2": 0.09, "H3": 0.12, "H4": 0.18, "H5": 0.09, "H6": 0.12, "H7": 0.08, "H8": 0.07, "H9": 0.06, "H10": 0.08, "H11": 0.12}, "mean_basin_volumes_Å3": {"Pd": 19.2, "C": 9.8, "N": 11.3, "H": 5.8, "Cl": 30.6}}, "ground_state": {"method": "r²SCAN+rVV10", "program": "our DFT code", "energy_above_hull_meV_per_atom": 239, "magnetic_order": "none"}, "notes_on_the_results": {"notes": ["The basins leave out 6% of the cell, where the density is under 0.001 electrons per bohr³.", "The remaining notes are on the crystal's structure and ground state.", "Its volume ends 6% smaller and its cell's a ends 6% shorter than in the measured structure from which it began. The calculation leaves out thermal and zero-point expansion."]}, "run_times": {"this_property": ["Our DFT code, r²SCAN+rVV10 single point with Bader charges (54 atoms, 80 k-points): 39 s on 16 vCPUs (AMD EPYC)."]}}